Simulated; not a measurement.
{"formula": "ZrRh", "space_group": "Cmcm", "property": "relaxed structure and formation energy", "method": {"name": "r²SCAN", "program": "dft", "known_error": "On alloys and other crystals with few anions or none in our tests, it missed measured formation enthalpies by 0.05 eV per atom and volumes by 1.5% on average. Its competing phases and elements may have used any of our builds. Put on one zero, their energies agreed within 0.13 meV per atom in nine of ten, but about one magnetic run in fifty ended in another state."}, "notes": ["The hull is built from a list of measured and predicted phases of these elements, in the same method. Most of those were relaxed by a learned potential and then loosely by DFT, which in a few left the potential's cell as it was.", "In our tests the cohesive energies of 22 transition metals missed by 0.4 eV per atom on average, and a compound carries its elements' errors in proportion.", "The states at the Fermi level are averaged over about 0.1 eV.", "A crystal with this formula and space group has been made, but this one began from another, predicted structure, and needn't have the same arrangement of atoms.", "The formation energy is relative to ω-Zr (lower in r²SCAN than its usual form) and fcc Rh."], "caution": "Some of these results are doubtful; see the notes after them.", "structure": {"cell": {"a": 3.216, "b": 10.057, "c": 4.454}, "sites": [["Zr", "4c", 0, 0.1404, 0.25], ["Rh", "4c", 0, 0.4067, 0.25]], "relaxed_in": "r²SCAN", "before_relaxation": {"source": "a guess, made by putting other elements into a known structure and scaling its cell", "space_group": "Cmcm", "cell": {"a": 3.585, "b": 10.719, "c": 3.769}, "sites": [["Zr", "4c", 0, 0.1354, 0.25], ["Rh", "4c", 0, 0.401, 0.25]]}}, "values": {"formation_energy_eV_per_atom": -0.851, "energy_above_hull_meV_per_atom": 20, "cohesive_energy_eV_per_atom": 6.42, "band_gap_eV": 0.0, "states_at_fermi_level_per_eV_per_atom": 0.7, "unenhanced_sommerfeld_coefficient_mJ_per_K2_per_mol_of_atoms": 1.64, "density_g_per_cm3": 8.95, "volume_Å3_per_atom": 18.01, "magnetic_order": "none", "dimensions_of_bonding": 3, "is_polar": false, "nearest_neighbours_Å": {"Zr–Rh": 2.68}, "neighbours": {"Zr": "7 Rh (1 at 2.68, 4 at 2.79 and 2 at 2.85 Å) and 8 Zr (2 at 3.22, 4 at 3.52 and 2 at 3.60 Å)", "Rh": "7 Zr (1 at 2.68, 4 at 2.79 and 2 at 2.85 Å) and 4 Rh (2 at 2.91 and 2 at 3.22 Å)"}, "lowest_mixture_of_other_formulas": [{"formula": "Zr3Rh4", "space_group": "R-3", "share_of_atoms": 0.636, "formation_energy_eV_per_atom": -0.875, "structure_is_from": "Alexandria"}, {"formula": "Zr5Rh3", "space_group": "P6_3/mcm", "share_of_atoms": 0.364, "formation_energy_eV_per_atom": -0.642, "structure_is_by_analogy": true}], "energy_above_that_mixture_meV_per_atom": -60}, "measured": ["Measured on RhZr (phase not stated): band gap 0 eV (a metal, no gap).", "Measured on ZrRh (Pm-3m): volume 17.24 Å³/atom (diffraction).", "Measured on ZrRh (Pm-3m): volume 17.89 Å³/atom (diffraction)."], "notes_on_the_results": {"notes": ["DFT reaches this structure both by itself and after a learned potential has taken the relaxation's first steps. No distortion of lower symmetry was looked for, except any that an order of spins or orbitals brings, so the crystal may be unstable against one.", "The crystal's relaxation moved far from the starting structure.", "The crystal lies 20 meV per atom above another structure of this formula, one from the Materials Project in space group Pnma. That structure has a formation energy of −0.871 eV per atom and 18.1 Å³ per atom, and is listed with 8 atoms in its primitive cell. On its own mesh of k-points, that structure's gap is zero in r²SCAN. The Materials Project or the COD lists a sample in that space group.", "No lower state came from starting with parallel or opposed spins."]}, "run_times": {"relaxation_and_ground_state": ["The learned potential PET-MAD, first guess at the structure, which DFT may not use (4 atoms): 11 s on 4 vCPUs (AMD EPYC).", "r²SCAN single point, 11 runs: from 9 s (4 atoms, 480 k-points, light settings) to 32 s (8 atoms, 240 k-points, spin-polarised, light settings) on 4 vCPUs (Intel Xeon), summing to 3.6 min.", "r²SCAN relaxation, 3 runs (4 atoms): from 9 s (192 k-points, 3 steps) to 23 s (200 k-points, 9 steps) on 4 vCPUs (Intel Xeon), summing to 51 s.", "r²SCAN relaxation (4 atoms, 3,000 k-points, 6 steps): 26 s on 16 vCPUs (Intel Xeon).", "r²SCAN single point with band energies (4 atoms, 576 k-points, bands at 490 k-points): 22 s on 4 vCPUs (Intel Xeon).", "Together these used 27 vCPU-minutes."]}}